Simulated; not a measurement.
{"formula": "SnP2O6", "space_group": "P2_1/c", "property": "surface energy and band edges", "of": {"face": "(1 0 0)", "termination": "Sn, with O at 0.11 Å beneath it as cut"}, "method": {"name": "r²SCAN+rVV10 on a slab, with HSE06 for the band edges that are marked so", "program": "dft", "known_error": "In our tests on ten faces, ionisation energies were on average 0.4 eV off in HSE06 and 0.8 in r²SCAN, and up to 1.1 and 1.7 too low (MgO), and seven faces' affinities 0.3 and 0.4 eV off on average, and up to 0.9 and 1.2; the surface energy is untested."}, "notes": ["Layers, chains or molecules can stay where the learned potential left them, with forces under the limit, so the outer atoms' moves are unsure.", "The cut breaks no bond between nearest neighbours.", "The slab is bare and stoichiometric. A learned potential (PET-OMat) chose its cut and starting positions, from which r²SCAN+rVV10 relaxed it, with its middle held. A reconstruction may have been missed.", "The values leave out spin–orbit coupling.", "The remaining notes are on the crystal's structure and ground state.", "The gap in r²SCAN+rVV10 is typically 20 to 30% too narrow, by our tests."], "structure": {"cell": {"a": 5.459, "b": 12.865, "c": 7.387, "beta": 93.21}, "sites": [["Sn", "4e", 0.1204, 0.0637, 0.2295], ["P", "4e", 0.37, 0.6412, 0.9828], ["P", "4e", 0.4668, 0.6463, 0.6013], ["O", "4e", 0.1405, 0.5857, 0.9231], ["O", "4e", 0.2989, 0.555, 0.5744], ["O", "4e", 0.2986, 0.1521, -0.0101], ["O", "4e", 0.2963, 0.7445, 0.5445], ["O", "4e", 0.4717, 0.0935, 0.3673], ["O", "4e", 0.466, 0.162, 0.6865]], "relaxed_in": "r²SCAN+rVV10", "starting_structure": "a calculated one from the Alexandria database", "slab": {"atoms": 108, "thickness_A": 16.4, "surface_cell": {"a": 7.39, "b": 12.87, "gamma": 90.0}}}, "values": {"surface_energy_J_per_m2": 0.12, "cleavage_energy_meV_per_A2": 15.5, "ionisation_energy_eV": 6.72, "electron_affinity_eV": 1.99, "ionisation_energy_hse06_eV": 7.13, "electron_affinity_hse06_eV": 1.59, "gap_at_face_eV": 4.74, "tensile_surface_stress_averaged_over_directions_N_per_m": 0.3, "outer_atoms_move_out_from_slab_middle_A": {"Sn": -0.02}}, "ground_state": {"method": "r²SCAN+rVV10", "program": "dft", "energy_above_hull_meV_per_atom": 21, "magnetic_order": "none"}, "run_times": {"this_property": ["The learned potential PET-OMat, first guess at the structure, which DFT may not use (36 atoms): 17 s on 4 vCPUs (Intel Xeon).", "The learned potential PET-OMat, screening and relaxations of candidate slabs, 3 runs: from 5.2 min (at most 128 atoms, 1 face) to 9.4 min (at most 128 atoms, 12 faces) on 16 vCPUs, summing to 23 min.", "r²SCAN+rVV10 relaxation in a fixed cell, 4 runs (6 k-points, cell with vacuum): from 22 s (72 atoms, 6 steps) to 3.0 min (144 atoms, 7 steps) on 16 vCPUs, summing to 6.6 min.", "r²SCAN+rVV10 single point, 8 runs: from 12 s (36 atoms, 30 k-points) to 1.8 min (108 atoms, 6 k-points, cell with vacuum) on 16 vCPUs (Intel Xeon), summing to 6.2 min.", "r²SCAN+rVV10 single point with band energies, 3 runs: from 6 s (36 atoms, 18 k-points, bands at 1 k-point) to 4.0 min (144 atoms, 6 k-points, bands at 17 k-points, cell with vacuum) on 16 vCPUs, summing to 5.1 min.", "r²SCAN+rVV10 single point with band energies (36 atoms, 12 k-points, bands at 1 k-point): 14 s on 4 vCPUs (Intel Xeon).", "HSE06 single point with band energies (36 atoms, 12 k-points, bands at 3 k-points): 25 s on 16 vCPUs (Intel Xeon).", "HSE06 single point, 2 runs (2 k-points, cell with vacuum): 50 s (72 atoms) and 2.5 min (108 atoms) on 16 vCPUs (Intel Xeon).", "Together these used 12 vCPU-hours.", "These runs were for 2 cuts of its faces together."]}}